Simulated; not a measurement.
{"formula": "Sc4AlN2S", "space_group": "P-6m2", "property": "electric field gradients and quadrupole couplings", "method": {"name": "r²SCAN", "program": "dft", "known_error": "In our tests on 74 crystals, 83 quadrupole couplings of various elements lay typically 10% from the measured ones, and within 25% four times in five, though small ones can be far off."}, "notes": ["The gradients are for atoms at rest. Vzz is the tensor's principal value of largest size. A coupling is the size of eQVzz/h, for the isotope's tabulated quadrupole moment Q (Stone, IAEA, INDC(NDS)-0833, 2021). A site's number counts its element's sites in the structure's order."], "caution": "Some of these results are doubtful; see the notes after them.", "structure": {"cell": {"a": 3.291, "c": 13.062}, "sites": [["Sc", "2g", 0, 0, 0.3645], ["Sc", "2h", "1/3", "2/3", 0.18], ["Al", "1a", 0, 0, 0], ["N", "2i", "2/3", "1/3", 0.2744], ["S", "1d", "1/3", "2/3", 0.5]], "relaxed_in": "r²SCAN", "starting_structure": "a calculated one from the Open Quantum Materials Database"}, "values": {"sites": {"Sc1": {"Vzz_1e21_V_per_m2": -0.1, "asymmetry": 0.0, "isotope": "45Sc", "quadrupole_coupling_size_MHz": 0.538, "highest_NQR_line_MHz": 0.115}, "Sc2": {"Vzz_1e21_V_per_m2": 0.79, "asymmetry": 0.0, "isotope": "45Sc", "quadrupole_coupling_size_MHz": 4.22, "highest_NQR_line_MHz": 0.905}, "Al": {"Vzz_1e21_V_per_m2": -5.5, "asymmetry": 0.0, "Vzz_axis": "along c", "isotope": "27Al", "quadrupole_coupling_size_MHz": 19.5, "highest_NQR_line_MHz": 5.85}, "N": {"Vzz_1e21_V_per_m2": 0.23, "asymmetry": 0.0, "isotope": "14N", "quadrupole_coupling_size_MHz": 0.115, "highest_NQR_line_MHz": 0.086}, "S": {"Vzz_1e21_V_per_m2": 3.6, "asymmetry": 0.0, "isotope": "33S", "quadrupole_coupling_size_MHz": 6.04, "highest_NQR_line_MHz": 3.02}}}, "ground_state": {"method": "r²SCAN", "program": "dft", "energy_above_hull_meV_per_atom": 86, "magnetic_order": "none"}, "notes_on_the_results": {"notes": ["By Löwdin's projections, Al's p orbital along the axis of Vzz holds 1.14 electrons, and the two across it 0.66 each on average. These counts move charge from anions to cations, so they compare only between sites with like neighbours, and to about 0.03 electron. In our tests such counts followed large changes of a gradient, but not always those of about 10%.", "At Sc1, Sc2, N and S, a coarser mesh of k-points may change the gradient by up to a quarter, or by 0.04 × 10²¹ V/m² where it is small."]}, "run_times": {"this_property": ["r²SCAN single point with electric field gradients (8 atoms, 4,375 k-points): 16 s on 16 vCPUs (Intel Xeon).", "r²SCAN single point with electric field gradients (8 atoms, 1,805 k-points): 28 s on 4 vCPUs (Intel Xeon).", "r²SCAN single point (8 atoms, 900 k-points): 30 s on 4 vCPUs (Intel Xeon).", "Together these used 8.1 vCPU-minutes."]}}